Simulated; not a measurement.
{"formula": "C16H14S4", "space_group": "P2_1/c", "property": "electric field gradients and quadrupole couplings", "method": {"name": "r²SCAN+rVV10", "program": "dft", "known_error": "In our tests on 74 crystals, 83 quadrupole couplings of various elements lay typically 10% from the measured ones, and within 25% four times in five, though small ones can be far off."}, "notes": ["The gradients are for atoms at rest. Vzz is the tensor's principal value of largest size. A coupling is the size of eQVzz/h, for the isotope's tabulated quadrupole moment Q (Stone, IAEA, INDC(NDS)-0833, 2021). A site's number counts its element's sites in the structure's order.", "Our tests had no ²H. Where water or a CH₃, NH₃ or NH₄ group turns, a measured coupling is an average, and can be far smaller.", "The remaining notes are on the crystal's structure and ground state.", "In a crystal of molecules, the gap in r²SCAN+rVV10 was typically 35 to 45% narrower than by G₀W₀ in our tests."], "caution": "Some of these results are doubtful; see the notes after them.", "values": {"sites": {"C1": {"Vzz_1e21_V_per_m2": 2.87, "asymmetry": 0.44}, "C2": {"Vzz_1e21_V_per_m2": 3.25, "asymmetry": 0.69}, "C3": {"Vzz_1e21_V_per_m2": 3.08, "asymmetry": 0.17}, "C4": {"Vzz_1e21_V_per_m2": 2.1, "asymmetry": 0.82}, "C5": {"Vzz_1e21_V_per_m2": 3.05, "asymmetry": 0.07}, "C6": {"Vzz_1e21_V_per_m2": 3.2, "asymmetry": 0.19}, "C7": {"Vzz_1e21_V_per_m2": 3.4, "asymmetry": 0.11}, "C8": {"Vzz_1e21_V_per_m2": 3.14, "asymmetry": 0.01}, "H1": {"Vzz_1e21_V_per_m2": 2.66, "asymmetry": 0.06, "isotope": "2H", "quadrupole_coupling_size_MHz": 0.184, "highest_NQR_line_MHz": 0.141}, "H2": {"Vzz_1e21_V_per_m2": 2.7, "asymmetry": 0.05, "isotope": "2H", "quadrupole_coupling_size_MHz": 0.187, "highest_NQR_line_MHz": 0.142}, "H3": {"Vzz_1e21_V_per_m2": 2.84, "asymmetry": 0.07, "isotope": "2H", "quadrupole_coupling_size_MHz": 0.196, "highest_NQR_line_MHz": 0.151}, "H4": {"Vzz_1e21_V_per_m2": 2.89, "asymmetry": 0.06, "isotope": "2H", "quadrupole_coupling_size_MHz": 0.2, "highest_NQR_line_MHz": 0.153}, "H5": {"Vzz_1e21_V_per_m2": 2.87, "asymmetry": 0.05, "isotope": "2H", "quadrupole_coupling_size_MHz": 0.198, "highest_NQR_line_MHz": 0.151}, "H6": {"Vzz_1e21_V_per_m2": 2.87, "asymmetry": 0.06, "isotope": "2H", "quadrupole_coupling_size_MHz": 0.198, "highest_NQR_line_MHz": 0.152}, "H7": {"Vzz_1e21_V_per_m2": 2.78, "asymmetry": 0.07, "isotope": "2H", "quadrupole_coupling_size_MHz": 0.192, "highest_NQR_line_MHz": 0.148}, "S1": {"Vzz_1e21_V_per_m2": 17.1, "asymmetry": 0.88, "Vzz_axis": "at 36° to its shortest bond (to C)", "isotope": "33S", "quadrupole_coupling_size_MHz": 28.7, "highest_NQR_line_MHz": 16.1}, "S2": {"Vzz_1e21_V_per_m2": -21.7, "asymmetry": 0.38, "Vzz_axis": "at 87° to its shortest bond (to C)", "isotope": "33S", "quadrupole_coupling_size_MHz": 36.4, "highest_NQR_line_MHz": 18.7}}}, "structure": {"cell": {"a": 10.047, "b": 8.693, "c": 8.829, "beta": 106.9}, "sites": [["C", "4e", 0.0246, 0.0384, 0.0806], ["C", "4e", 0.199, 0.7235, 0.404], ["C", "4e", 0.2244, 0.0044, 0.4739], ["C", "4e", 0.2617, 0.624, 0.8989], ["C", "4e", 0.2808, 0.1476, 0.4613], ["C", "4e", 0.3569, 0.6046, 0.8117], ["C", "4e", 0.3741, 0.1657, 0.3729], ["C", "4e", 0.4116, 0.0392, 0.2977], ["H", "4e", 0.014, 0.0217, 0.832], ["H", "4e", 0.1378, 0.0447, 0.1219], ["H", "4e", 0.1536, 0.5085, 0.0451], ["H", "4e", 0.253, 0.2461, 0.5211], ["H", "4e", 0.384, 0.7036, 0.7523], ["H", "4e", 0.4183, 0.2219, 0.8641], ["H", "4e", 0.4838, 0.0526, 0.2279], ["S", "4e", 0.032, 0.7357, 0.4245], ["S", "4e", 0.277, 0.561, 0.3852]], "relaxed_in": "r²SCAN+rVV10", "starting_structure": "a measured one from the Crystallography Open Database"}, "ground_state": {"method": "r²SCAN+rVV10", "program": "dft", "energy_above_hull_meV_per_atom": 160, "magnetic_order": "none"}, "notes_on_the_results": {"notes": ["By Löwdin's projections, S1's p orbital along the axis of Vzz holds 0.97 electrons, and the two across it 1.53 each on average; S2's p orbital along the axis of Vzz holds 1.85 electrons, and the two across it 1.25 each on average. These counts move charge from anions to cations, so they compare only between sites with like neighbours, and to about 0.03 electron. In our tests such counts followed large changes of a gradient, but not always those of about 10%.", "Where the asymmetry is near 1, Vzz's sign and axis say little."]}, "run_times": {"this_property": ["r²SCAN+rVV10 single point with electric field gradients (68 atoms, 60 k-points): 40 s on 16 vCPUs (Intel Xeon).", "r²SCAN+rVV10 single point (68 atoms, 60 k-points): 60 s on 16 vCPUs (Intel Xeon).", "Together these used 27 vCPU-minutes."]}}